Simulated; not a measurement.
{"formula": "SrLa", "space_group": "P4/nmm", "property": "Bader charges", "method": {"name": "r²SCAN, with Bader's analysis of the density", "program": "our DFT code", "known_error": "In our tests on over 100 crystals, our DFT code's and VASP's mean charges of an element differed by 0.01 e in the median, and by about 0.3 e at most, in perchlorates, where our DFT code's match a calculation with all the electrons."}, "notes": ["A Bader charge is not an oxidation state: in a salt it's usually smaller, and in an alloy it also counts how the atoms share the space.", "Our own script averages the atoms' charges, and gives any maximum of the density on a bond between two like atoms of a non-metal or metalloid to those atoms.", "Electrons between the atoms, as in an electride, count as an atom's unless the density has a maximum there."], "caution": "The crystal's structure or ground state is in some doubt; see the notes after the results.", "values": {"mean_charges_e": {"Sr": 0.55, "La": -0.53}, "mean_basin_volumes_Å3": {"Sr": 40.1, "La": 53.2}, "electrons_outside_the_atoms_per_formula_unit": 0.02}, "structure": {"origin_choice": 2, "cell": {"a": 4.007, "c": 11.652}, "sites": [["Sr", "2c", 0.25, 0.25, 0.1455], ["La", "2c", 0.25, 0.25, 0.6009]], "relaxed_in": "r²SCAN", "starting_structure": "a calculated one from the Alexandria database"}, "ground_state": {"method": "r²SCAN", "program": "our DFT code", "energy_above_hull_meV_per_atom": 65, "magnetic_order": "antiferromagnetic"}, "notes_on_the_results": {"notes": ["The density has maxima away from the nuclei, whose 0.02 electrons per formula unit belong to no atom.", "The remaining notes are on the crystal's structure and ground state.", "DFT often gives a metal weak moments that the real one lacks, so this one's may not be real."]}, "run_times": {"this_property": ["Our DFT code, r²SCAN single point with Bader charges, 2 runs (8 atoms, 576 k-points, spin-polarised): 94 s to 4.7 min each on 16 vCPUs (AMD EPYC)."]}}